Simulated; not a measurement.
{"formula": "Mg3W2Al18", "space_group": "Fd-3m", "property": "plasma frequency and Fermi velocity", "method": {"name": "r²SCAN", "program": "The DFT code and BoltzTraP2 26.3.1", "known_error": "In our tests on 28 metals, its plasma frequencies missed the measured ones by 13% in the median and were mostly too high, most of all in the magnets Fe and FeSn, at 1.7 and 2.6 times the measured."}, "notes": ["BoltzTraP2 interpolated the bands from 1330 irreducible k-points. The sums over the Fermi surface are at 300 K, without spin–orbit coupling. The plasma frequency is Drude's, unscreened. All electrons are taken to have one mean free path λ, which isn't calculated. Correlations that make electrons heavier are left out."], "values": {"plasma_frequency_eV": 2.06, "rms_fermi_velocity_1e5_m_per_s": 3.37, "resistivity_times_mean_free_path_1e-16_ohm_m2": 42.5}, "structure": {"origin_choice": 2, "cell": {"a": 14.577}, "sites": [["Mg", "8a", 0.125, 0.125, 0.125], ["Mg", "16c", 0, 0, 0], ["W", "16d", 0.5, 0.5, 0.5], ["Al", "48f", 0.4829, 0.125, 0.125], ["Al", "96g", 0.0588, 0.0588, 0.3235]], "relaxed_in": "r²SCAN", "starting_structure": "a calculated one from the Materials Project"}, "ground_state": {"method": "r²SCAN", "program": "dft", "energy_above_hull_meV_per_atom": 0, "magnetic_order": "none"}, "notes_on_the_results": {"notes": ["On their own k-mesh, these sums have 0.24 states per eV and atom at the Fermi level."]}, "run_times": {"this_property": ["r²SCAN single point with band energies, 14 runs (46 atoms, 4×4×4 k-mesh): from 11 s (bands at 10 k-points) to 2.5 min (bands at 665 k-points) on 16 vCPUs (AMD EPYC), summing to 16 min.", "BoltzTraP2, band interpolation and Boltzmann transport, 7 runs (46 atoms): from 3 s (11 bands, 10 irreducible k-points) to 37 s (12 bands, 1,330 irreducible k-points) on 4 vCPUs, summing to 67 s.", "Together these used 4.4 vCPU-hours."]}}